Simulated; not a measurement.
{"molecule": "BCl2(O2CH)", "what": "The cross section and rate for the ionisation of dichloro(formato)borane by electrons, with its polarisability, in the gas", "formula": "CHBCl2O2", "ligands": {"O2CH": "formato"}, "about": "Each species is calculated as one molecule in vacuum, in its lowest form found. Molecules are chosen to fill series, and some have never been made.", "series": ["The ions of BCl2X, in the gas"], "method": {"structure": "The lowest form found of the neutral, a singlet, from starts that the learned potential OrbMol-v2 proposed. It was relaxed in ωB97X-D3(BJ), in PySCF.", "cross_section": "The binary-encounter-Bethe (BEB) model of Kim and Rudd (Phys. Rev. A 50, 3954), a formula with no fitted constant, on the binding and kinetic energies of Hartree–Fock orbitals from PySCF 2.15.1. Those are in def2-TZVP. The level with the largest share (37%) of the orbital that ωB97X-D3(BJ)'s ion lacks is moved to ωB97M-V's vertical ionisation energy, as is any that lies above that, and the others keep Hartree–Fock's energies, which are often too deep. The rates depend strongly on those levels, so they're rougher than the peak. It's the total over all the ions that a collision gives, but leaves out excitation followed by autoionisation. Orbitals of like energies are listed together. Atoms beyond Ne have that basis uncontracted, and SBKJC core potentials, after Huo and Kim (Chem. Phys. Lett. 319, 576). Ionisation from those cores is left out.", "on_G₀W₀'s_levels": "The same sum, on ωB97X-D3(BJ)'s orbitals in that basis, with their binding energies from PySCF's G₀W₀ (density-fitted, by analytic continuation), and with no level moved. Each estimates a band of the photoelectron spectrum, without spin–orbit coupling, though beyond about 20 eV a real band often breaks up into satellites. Levels that DFT puts deeper than 40 eV only keep DFT's energies, and are marked so. A level's make-up is Löwdin's, in the free atoms' orbitals.", "dipole_and_polarisability": "ωB97M-V without its VV10 term, in PySCF, with all electrons in x2c-TZVPPall and diffuse functions. The polarisability is the electronic part alone, from the dipole in small static fields."}, "checks_against_measurements": ["On 13 measured peak cross sections of main-group molecules (etchants, CO2 and halides of Si, Ga, Ge and Sn), BEB on Hartree–Fock's levels is off by a mean of 1.54 Å² (20.6%), and it misses the limits that were set beforehand (20% in values, 50% in their differences, and 85% of those with the right sign). Its mean signed error is -9.8%, and its largest is 3.71 Å². Its differences between related molecules are 38% off, and 10 of the 11 that are clearly not zero have the right sign. On those 13, BEB on G₀W₀'s levels is off by 22.7%, and misses the limits too. On 7 more (alcohols, oxides of nitrogen and C2H2), which are too few to judge, the two are off by 12.5% and 20.6%, or 16.1% and 19.5% with a rough value for SiMe4.", "The rates, and the cross sections away from the peak, aren't checked.", "On 240 measured photoelectron bands up to 20 eV, of 50 small closed-shell molecules with no metal (matched in order), G₀W₀ is off by a mean of 0.24 eV (1.6%) and at most 1.0 eV, which passes the limit of 3% that was set beforehand. On 58 measured first bands of closed shells, many with heavy atoms, G₀W₀ is off by a mean of 0.15 eV (1.3%) and at most 0.5 eV, which passes the limit of 3% that was set beforehand. Radicals' aren't checked.", "On 16 measured polarisabilities (of hydrides, halides, three metallocenes and OsO4), ωB97M-V is off by a mean of 0.31 Å³ (3.6%), which passes the limit of 6% that was set beforehand, as do its trends. It had no case like this one, so this counts as unchecked."], "vertical_ionisation_energy_eV": {"ωB97M-V": 11.5, "PBE0-D3(BJ)": 11.14, "r²SCAN-D4": 10.8, "B2GP-PLYP-D3(BJ)": 11.67, "CCSD(T)": 11.7}, "Hartree–Fock_orbitals_[binding_eV,kinetic_eV,electrons]": [[12.6, 26.4, 2], [12.9, 32.4, 2], [13.2, 38.8, 2, "moved to the ionisation energy"], [13.7, 39.0, 2], [14.0, 39.9, 2], [14.7, 43.7, 2], [15.6, 36.0, 2], [16.6, 49.8, 2], [17.9, 32.1, 2], [18.6, 49.2, 2], [19.9, 62.3, 2], [20.9, 43.2, 2], [25.3, 51.9, 2], [30.3, 15.8, 2], [31.4, 17.0, 2], [38.3, 77.1, 2], [40.7, 69.5, 2], [211.2, 296.9, 2], [310.7, 436.1, 2], [560.9, 794.4, 4]], "BEB_cross_section_Å²": {"12 eV": 0.041, "15 eV": 0.784, "20 eV": 2.98, "30 eV": 6.7, "50 eV": 10.2, "70 eV": 11.3, "100 eV": 11.3, "200 eV": 9.3, "500 eV": 5.6, "1000 eV": 3.43}, "its_peak": {"eV": 84, "Å²": 11.4}, "BEB_rate_coefficient_for_Maxwellian_electrons_m³_per_s": {"kT = 2 eV": {"value": 1.1e-16, "with_the_methods'_highest_and_lowest_ionisation_energies": [1e-16, 1.3e-16]}, "kT = 3 eV": {"value": 1.2e-15, "with_the_methods'_highest_and_lowest_ionisation_energies": [1.2e-15, 1.4e-15]}, "kT = 5 eV": {"value": 1e-14, "with_the_methods'_highest_and_lowest_ionisation_energies": [1e-14, 1.1e-14]}, "kT = 10 eV": {"value": 6.5e-14, "with_the_methods'_highest_and_lowest_ionisation_energies": [6.4e-14, 6.7e-14]}}, "on_G₀W₀'s_levels": {"G₀W₀_levels_[binding_eV,kinetic_eV,electrons,make-up]": [[11.9, 57.2, 2, "68% O 2p, 22% Cl 3p"], [12.1, 28.6, 2, "93% Cl 3p"], [12.5, 25.2, 2, "96% Cl 3p"], [12.8, 46.2, 2, "51% O 2p, 46% Cl 3p"], [13.1, 33.1, 2, "75% Cl 3p, 22% O 2p"], [13.8, 44.8, 2, "42% Cl 3p, 41% O 2p"], [14.7, 39.6, 2, "40% Cl 3p, 34% O 2p"], [15.3, 42.5, 2, "37% O 2p, 32% Cl 3p"], [16.8, 36.8, 2, "50% Cl 3p"], [16.9, 51.2, 2, "60% O 2p"], [17.7, 54.4, 2, "51% O 2p"], [19.1, 41.8, 2, "36% C 2p, 32% O 2p"], [22.8, 52.9, 2, "45% O 2p"], [25.9, 16.0, 2, "77% Cl 3s, 21% B 2p"], [26.7, 17.5, 2, "72% Cl 3s"], [32.6, 78.3, 2, "64% O 2s, 23% C 2p"], [34.8, 69.9, 2, "57% O 2s, 20% C 2s"], [190.3, 296.4, 2, "99% B 1s", "DFT's"], [284.1, 435.5, 2, "99% C 1s", "DFT's"], [524.4, 793.7, 4, "100% O 1s", "DFT's"]], "BEB_cross_section_Å²": {"12 eV": 0.00797, "15 eV": 1.03, "20 eV": 3.63, "30 eV": 7.77, "50 eV": 11.6, "70 eV": 12.6, "100 eV": 12.5, "200 eV": 10.2, "500 eV": 6.13, "1000 eV": 3.74}, "its_peak": {"eV": 82, "Å²": 12.7}, "BEB_rate_coefficient_for_Maxwellian_electrons_m³_per_s": {"kT = 2 eV": 1.3e-16, "kT = 3 eV": 1.5e-15, "kT = 5 eV": 1.2e-14, "kT = 10 eV": 7.6e-14}, "agreement": "Its first level, at 11.86 eV, is 3% above ωB97M-V's vertical ionisation energy without its spin–orbit shift. Its peak is 11% above that on Hartree–Fock's levels, and its rate at kT = 3 eV is 23% above theirs."}, "in_ωB97M-V": {"dipole_moment_D": 1.83, "mean_polarisability_Å³": 8.88}, "atoms_in_ωB97X-D3(BJ)_Å": "B 0.000 0.000 0.000; Cl -0.417 -1.689 -0.135; Cl 1.250 0.509 1.101; O -0.748 0.881 -0.732; C -0.406 2.162 -1.074; O 0.701 2.535 -1.278; H -1.315 2.769 -1.174", "run_times": ["ωB97X-D3(BJ) relaxations of a neutral species, with its vibrations, and its single points in four functionals and with spin–orbit coupling, and its ions at that structure, its Hartree–Fock orbitals and its dipole in small fields, in PySCF (7 atoms): 459 s on 4 vCPUs (AMD EPYC).", "ωB97X-D3(BJ) single points of a neutral and its cation, with the neutral's Hartree–Fock orbitals and G0W0 levels, in PySCF (7 atoms): 65 s on 4 vCPUs (AMD EPYC)."]}